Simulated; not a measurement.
{"film": "amorphous In–Zn oxide (In:Zn = 1:1)", "defect": "one added H", "method": "Plane-wave PAW DFT in VASP 6.6.1, with the potentials In_d, Ga_d_GW, Zn, O and H, at 450 eV, in a periodic amorphous cell of about 72 metal atoms, made self-consistent at the one k-point (¼, ¼, ¼). Each run begins with a rough one in PBEsol, which in a charged cell gives a BRMIX warning, as it starts from neutral atoms. Every run is a single point at a structure that r²SCAN relaxed in our DFT code, in a cell that a learned potential had quenched. A defect's structure is a minimum from a search about one site. It needn't be the lowest there, nor its charge the stable one. The cell has one defect for about 100 O, and a uniform background cancels any charge. Its O are matched to the perfect film's by the least movement, which also names any vacant site, and a distance from the defect is from the nearest of that site and its H. The O K edge is the absorption of X-rays by one O's 1s electron, in the dipole approximation, as the mean of three polarisations. The cell is made self-consistent, without spin, with a whole 1s electron or half of one taken from that O and from the cell, in the meta-GGA r²SCAN or LAK. With that density held, the empty levels are found at four special k-points. A line's energy is its level, plus the cost in total energy of the whole hole in the same functional, plus one constant for each method, which puts crystalline ZnO's highest peak at 537.6 eV, the median of seven published spectra, which span 1.1 eV. Lines are Gaussians, 1 eV wide at half height, and there are no vibrations or excitations of a second electron. Everything is for 528 to 548 eV. The edge is where the cross-section first reaches 0.25 Mb, the mean energy is weighted by it, and a peak is a maximum that stands out by 3% of the highest. An initial-state shift is the depth of r²SCAN's 1s level with no hole, less the mean in the perfect cell. For that, the levels of the half of the atoms that lie furthest from the defect are aligned with the perfect cell's. The O is the hydroxyl's, or at a vacancy the one within 4 Å whose level the vacancy changes most, up or down. It's compared with the O at the same site of the perfect film. A film's spectrum would be the mean over all its O. The initial-state shifts aren't corrected for the charged defect's periodic images or background. In, Ga and Zn count as bonded to O within 2.65, 2.35 and 2.5 Å, and to H within 2.45, 2.2 and 2.25, and H to O within 1.3.", "film's_making": "The film is modelled by 7 cubic, periodic and stoichiometric cells of 162 atoms, with no surface and no hydrogen of their own. A learned potential cooled each from a melt, at 10 K/ps from 1,900 to 700 K, at no pressure. 5 more of this film's cells were dropped for beginning to crystallise. r²SCAN relaxed the cells to zero pressure, though a cube keeps a shear stress of about 1 GPa, and aged them: it put a vacancy (neutral, and +2) or a proton at each O, or a hydride beside each metal atom, relaxed, undid that and relaxed again, and kept any form that was over 0.04 eV lower with no O–O or metal–metal bond. A wider search can still find lower ones. A sputtered or ALD film isn't made so, and its structure may differ.", "known_errors": "At three sites in r²SCAN with a whole hole, a 3×3×3 mesh in place of the four k-points changed the cross-section by 1% on average, and moved the edge and peaks by at most 0.1 eV, though a faint peak can come or go. No larger cell was tried, and no second code has repeated a spectrum.", "lab_check": "Six measured peaks of crystalline β-Ga₂O₃, In₂O₃ and Mg(OH)₂ were compared with our nearest ones. On the scale that we had fixed beforehand, from the highest peaks of ZnO and MgO, r²SCAN's with a whole hole were 1.0 eV off on average, or 30% of the peaks' spacing, which misses our bar of 15%. That matched different peaks of MgO, so after seeing the spectra we set the scale here on ZnO alone. On it the miss is 0.5 eV (15%) with a whole hole in either functional, which is no fresh test. Half a hole does as well on the oxides, but gives no separate first peak in the hydroxide. The heights weren't checked, and we found no measured spectrum of a film like these or of a defect.", "series": "O K edges: added H atoms in amorphous In–Zn oxide (In:Zn = 1:1)", "cell": {"name": "cell 3, site 90", "atoms_with_no_defect": "In36 Zn36 O90", "side_Å": 12.68, "film's_density_g/cm³": 6.32}, "charge": "+1", "hydrogen_is": "a hydroxyl", "atoms_within_4_Å_of_the_defect_or_described_below,_by_their_numbers_in_this_cell,_xyz_in_Å": "H 162: 0.00 0.00 0.00; O 90: 0.12 0.93 -0.31; O 88: -0.20 -1.64 0.07; Zn 66: -1.41 0.48 -1.91; In 34: 2.32 0.81 -0.43; Zn 64: -0.95 2.34 0.66; In 31: -2.10 -1.25 0.92; O 144: 2.08 0.22 1.71; In 0: 0.93 -1.50 2.08; In 32: 0.69 -1.92 -2.01; O 130: -2.78 -0.36 -0.83; O 81: 2.43 -1.17 -1.16; O 129: -1.04 -1.25 2.71; O 102: -0.07 -0.41 -3.14; O 131: -0.76 2.09 2.59; Zn 46: 1.21 1.66 2.89; O 114: -1.04 2.29 -2.53; O 143: -2.78 2.39 -0.05; O 105: 2.24 1.64 -2.57; O 151: 1.56 -3.35 0.90; In 35: -0.48 -3.90 0.29; O 86: 0.17 3.91 0.42", "O": "atom 90", "is": "a hydroxyl's O", "neighbours_(and_how_many_O_each_metal_has)": "Zn at 2.02 Å (4 O), In at 2.21 Å (6 O), Zn at 2.27 Å (5 O); H at 0.990 Å", "from_the_defect_Å": 0.99, "in_the_perfect_film": "Zn at 1.98 Å (4 O), Zn at 2.00 Å (4 O), In at 2.14 Å (6 O), Zn at 2.16 Å (4 O)", "moved_from_there_Å": 0.77, "initial-state_shift_in_r²SCAN_eV": 0.59, "of_which_the_change_from_the_perfect_film_eV": 0.69, "absorption_in_the_perfect_film": {"cross-section_in_Mb_at_every_0.5_eV_from_528_eV": {"r²SCAN, whole hole": "0.00 0.00 0.00 0.00 0.01 0.03 0.07 0.17 0.36 0.63 0.85 0.99 0.95 0.80 0.74 0.86 0.83 0.70 0.66 0.68 0.64 0.61 0.63 0.65 0.59 0.52 0.48 0.46 0.43 0.41 0.39 0.39 0.39 0.37 0.34 0.32 0.34 0.33 0.31 0.31 0.32", "r²SCAN, half a hole": "0.00 0.00 0.00 0.01 0.03 0.07 0.14 0.25 0.41 0.58 0.77 1.01 1.02 0.86 0.90 0.96 0.89 0.82 0.83 0.83 0.79 0.79 0.83 0.83 0.74 0.64 0.59 0.55 0.52 0.50 0.49 0.50 0.49 0.43 0.39 0.40 0.39 0.35 0.34 0.35 0.37", "LAK, whole hole": "0.00 0.00 0.00 0.00 0.01 0.03 0.08 0.19 0.40 0.67 0.88 0.98 0.91 0.76 0.72 0.83 0.79 0.67 0.64 0.65 0.61 0.58 0.61 0.63 0.56 0.49 0.46 0.44 0.42 0.39 0.38 0.38 0.38 0.36 0.33 0.31 0.33 0.33 0.30 0.30 0.31"}, "peaks_in_eV_(and_Mb)": {"r²SCAN, whole hole": "533.6 (1.00), 535.7 (0.87), 539.4 (0.65)", "r²SCAN, half a hole": "533.7 (1.06), 535.4 (0.96), 539.2 (0.85)", "LAK, whole hole": "533.5 (0.98), 535.6 (0.84), 539.3 (0.63)"}, "edge_eV": {"r²SCAN, whole hole": 531.74, "r²SCAN, half a hole": 531.5, "LAK, whole hole": 531.68}, "mean_energy_eV": {"r²SCAN, whole hole": 538.36, "r²SCAN, half a hole": 538.5, "LAK, whole hole": 538.31}}, "absorption_with_the_defect": {"cross-section_in_Mb_at_every_0.5_eV_from_528_eV": {"r²SCAN, whole hole": "0.00 0.00 0.00 0.00 0.00 0.00 0.00 0.01 0.03 0.08 0.18 0.36 0.55 0.65 0.71 0.76 0.76 0.81 0.97 1.12 1.16 1.12 1.04 0.91 0.95 1.05 0.90 0.68 0.56 0.53 0.48 0.44 0.41 0.36 0.30 0.26 0.25 0.23 0.23 0.24 0.26", "r²SCAN, half a hole": "0.00 0.00 0.00 0.00 0.00 0.00 0.01 0.03 0.06 0.12 0.22 0.35 0.46 0.56 0.67 0.66 0.64 0.72 0.81 0.88 1.01 1.14 1.06 0.92 1.02 1.19 1.23 1.11 0.96 0.85 0.79 0.74 0.64 0.48 0.38 0.35 0.31 0.29 0.29 0.29 0.32", "LAK, whole hole": "0.00 0.00 0.00 0.00 0.00 0.00 0.00 0.01 0.03 0.07 0.16 0.33 0.52 0.64 0.70 0.77 0.78 0.80 0.94 1.10 1.17 1.12 1.05 0.92 0.90 0.99 0.88 0.67 0.55 0.51 0.48 0.43 0.40 0.38 0.32 0.26 0.25 0.24 0.22 0.24 0.25"}, "peaks_in_eV_(and_Mb)": {"r²SCAN, whole hole": "537.9 (1.16), 540.4 (1.05)", "r²SCAN, half a hole": "535.2 (0.69), 538.6 (1.15), 540.8 (1.24)", "LAK, whole hole": "538.0 (1.17), 540.5 (0.99)"}, "edge_eV": {"r²SCAN, whole hole": 533.21, "r²SCAN, half a hole": 533.11, "LAK, whole hole": 533.3}, "mean_energy_eV": {"r²SCAN, whole hole": 539.28, "r²SCAN, half a hole": 539.89, "LAK, whole hole": 539.31}}, "change_from_the_perfect_film_eV": {"edge": {"r²SCAN, whole hole": 1.47, "r²SCAN, half a hole": 1.61, "LAK, whole hole": 1.62}, "mean energy": {"r²SCAN, whole hole": 0.92, "r²SCAN, half a hole": 1.39, "LAK, whole hole": 1.0}}, "run_times": ["r²SCAN ground state, with core levels and field gradients, in VASP, 2 runs (162 to 163 atoms): 647 to 1,014 s each on 16 vCPUs (AMD EPYC).", "r²SCAN single point with a core hole, and its absorption at that density, in VASP, 2 runs (162 to 163 atoms): 1,651 to 2,183 s each on 16 vCPUs (Intel Xeon).", "r²SCAN single point with half a core hole, and its absorption at that density, in VASP, 2 runs (162 to 163 atoms): 2,084 to 2,500 s each on 16 vCPUs (AMD EPYC, Intel Xeon).", "LAK single point with a core hole, and its absorption at that density, in VASP, 2 runs (162 to 163 atoms): 2,004 to 2,163 s each on 16 vCPUs (AMD EPYC, Intel Xeon).", "LAK ground state, with core levels and field gradients, in VASP, 2 runs (162 to 163 atoms): 721 to 1,004 s each on 16 vCPUs (Intel Xeon)."]}